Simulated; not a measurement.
{"formula": "Ag2HgGeTe3Se", "space_group": "Cm", "property": "Seebeck coefficient against doping and temperature", "of": {"carriers": "electrons"}, "method": {"name": "Boltzmann equation at a constant relaxation time, on HSE06's bands with spin–orbit coupling, as our own script fitted them to its levels and r²SCAN's", "program": "The DFT code and BoltzTraP2 26.3.1", "known_error": "In our tests on five undoped semimetals at 300 K, it had the wrong sign in two, and missed the measured coefficients by 8 to 79 μV/K, while it gave another, Fe₂VAl, a false gap of about 1 eV. In our tests on 16 doped crystals with gaps under 1 eV in r²SCAN, it missed 66 measured coefficients by 20 μV/K in the median, and nine in ten by under 70."}, "notes": ["BoltzTraP2 interpolated the bands from 323 k-points that symmetry leaves distinct, and misses further points near the edges by about 2 meV.", "The undoped values hang on the gap, and the coefficient above all on the assumption that electrons and holes have the same relaxation time. At 300 K they hold only for a perfect crystal, since a real one's defects can outnumber so few carriers.", "Each mass is that of one parabolic band with as many electrons and the same conductivity or Seebeck coefficient. Those are of the electrons alone, and count the undoped crystal's own among them.", "The values without an axis are for grains of all orientations side by side. In so low a symmetry the axes are the conductivity's principal ones, which are found anew at each doping and temperature.", "While one sign of carrier conducts, the coefficient depends on how the relaxation time changes with energy, and not on its length. The second set of values has scattering in proportion to the density of states, which in doped crystals missed measurements by more, nearly always falling short, and sometimes had the wrong sign.", "Doping only moves the Fermi level in the static crystal's bands, which is crude at 10²¹ per cm³. Phonon drag and polarons are left out, and whether the crystal can be so doped or so heated isn't calculated.", "The remaining notes are on the crystal's structure and ground state.", "The ground state's two gaps alone don't show whether spin–orbit coupling has inverted the bands.", "r²SCAN+rVV10 puts Cu's and Ag's filled d levels too high, so such a compound's gap is typically 0.6 to 1.1 eV too narrow, and can close.", "With spin–orbit coupling a gap in r²SCAN+rVV10 is usually too narrow, unless the bands are inverted, so it needn't be nearer the real one than the gap without."], "caution": "Some of these results are doubtful; see the notes after them.", "structure": {"cell": {"a": 8.817, "b": 8.832, "c": 7.516, "beta": 125.12}, "sites": [["Ag", "4b", 0, 0.2281, 0], ["Hg", "2a", 0.5677, 0, 0.4985], ["Ge", "2a", 0.0339, 0, 0.4704], ["Te", "2a", 0.669, 0, 0.2062], ["Te", "4b", 0.1263, 0.2314, 0.7312], ["Se", "2a", 0.1574, 0, 0.2621]], "relaxed_in": "r²SCAN+rVV10", "starting_structure": "a calculated one from the Open Quantum Materials Database"}, "values": {"net_doping_per_cm3": [1e+18, 1e+19, 1e+20, 1e+21], "seebeck_coefficient_microvolt_per_K": {"300 K": [-216, -103, -56, null], "600 K": [-340, -199, -106, null], "900 K": [-226, -270, -151, null]}, "seebeck_coefficient_with_scattering_by_density_of_states_microvolt_per_K": {"300 K": [-154, -4, -2, null], "600 K": [-236, -70, -13, null], "900 K": [-214, -130, -30, null]}, "seebeck_coefficient_by_axis_microvolt_per_K": {"best conducting": {"300 K": [-216, -96, -59, null], "600 K": [-332, -193, -112, null], "900 K": [-214, -268, -159, null]}, "second": {"300 K": [-211, -97, -59, null], "600 K": [-333, -196, -113, null], "900 K": [-229, -282, -158, null]}, "third": {"300 K": [-225, -123, -47, null], "600 K": [-363, -212, -90, null], "900 K": [-238, -257, -128, null]}}, "conductivity_over_relaxation_time_1e18_per_ohm_m_s": {"300 K": [0.24, 1.9, 12, null], "600 K": [0.19, 1.6, 12, null], "900 K": [0.43, 1.4, 11, null]}, "conductivity_over_relaxation_time_by_axis_1e18_per_ohm_m_s": {"best conducting": {"300 K": [0.3, 2.3, 13, null], "600 K": [0.24, 1.9, 13, null], "900 K": [0.51, 1.7, 13, null]}, "second": {"300 K": [0.25, 1.9, 13, null], "600 K": [0.19, 1.6, 12, null], "900 K": [0.4, 1.4, 12, null]}, "third": {"300 K": [0.16, 1.5, 10, null], "600 K": [0.15, 1.4, 9.3, null], "900 K": [0.36, 1.2, 8.3, null]}}, "undoped_seebeck_coefficient_microvolt_per_K": {"300 K": -270, "600 K": -201, "900 K": -164}, "undoped_seebeck_coefficient_with_scattering_by_density_of_states_microvolt_per_K": {"300 K": -572, "600 K": -316, "900 K": -218}, "undoped_seebeck_coefficient_by_axis_microvolt_per_K": {"best conducting": {"300 K": -207, "600 K": -172, "900 K": -151}, "second": {"300 K": -239, "600 K": -174, "900 K": -140}, "third": {"300 K": -454, "600 K": -288, "900 K": -212}}, "undoped_conductivity_over_relaxation_time_1e18_per_ohm_m_s": {"300 K": 0.00044, "600 K": 0.052, "900 K": 0.37}, "undoped_conductivity_over_relaxation_time_by_axis_1e18_per_ohm_m_s": {"best conducting": {"300 K": 0.00057, "600 K": 0.065, "900 K": 0.45}, "second": {"300 K": 0.00046, "600 K": 0.052, "900 K": 0.35}, "third": {"300 K": 0.00028, "600 K": 0.039, "900 K": 0.31}}, "undoped_carriers_of_each_sign_per_cm3": {"300 K": 1300000000000000.0, "600 K": 2.1e+17, "900 K": 1.9e+18}, "fermi_level_above_the_conduction_band_bottom_eV": {"300 K": [0.01, 0.12, 0.31, null], "600 K": [-0.06, 0.08, 0.28, null], "900 K": [-0.11, 0.01, 0.25, null]}, "conductivity_mass_in_electron_masses": {"300 K": [0.12, 0.15, 0.23, null], "600 K": [0.15, 0.17, 0.24, null], "900 K": [0.2, 0.21, 0.26, null]}, "seebeck_mass_in_electron_masses": {"300 K": [0.11, 0.17, 0.41, null], "600 K": [0.17, 0.22, 0.42, null], "900 K": [0.27, 0.3, 0.44, null]}, "highest_power_factor_over_relaxation_time_1e10_W_per_m_K2_s": {"300 K": 4.2, "600 K": 15, "900 K": 28}, "doping_at_that_power_factor_per_cm3": {"300 K": 2e+20, "600 K": 2e+20, "900 K": 3e+20}, "seebeck_coefficient_at_that_power_factor_microvolt_per_K": {"300 K": -46, "600 K": -79, "900 K": -108}, "with_a_coefficient_of_at_least_100_microvolt_per_K": {"highest_power_factor_over_relaxation_time_1e10_W_per_m_K2_s": {"300 K": 2.1, "600 K": 14}, "doping_at_that_power_factor_per_cm3": {"300 K": 1e+19, "600 K": 1e+20}, "seebeck_coefficient_at_that_power_factor_microvolt_per_K": {"300 K": -100, "600 K": -100}}, "gap_of_these_bands_eV": 0.38}, "ground_state": {"method": "r²SCAN+rVV10", "program": "dft", "energy_above_hull_meV_per_atom": 27, "magnetic_order": "none"}, "notes_on_the_results": {"notes": ["The bands are r²SCAN's, corrected by a fit to HSE06's own levels at 38 k-points. Near the edges the fit misses a point that is left out of it by about 7 meV, on average.", "The bands have a gap of 0.38 eV, against a gap of 0.09 eV in r²SCAN with spin–orbit coupling. HSE06 was made self-consistent on a thin k-mesh, which can widen a narrow gap by about 0.05 eV.", "Within 0.3 eV of their bottom, the conduction bands have minima at a point near k = (0.03, 0, 0) (one valley, with one spin), at the zone-boundary point k = (1, 0, −0.5) (one valley, 0.12 eV higher) and at the zone-boundary point k = (0, 1, 0) (one valley, 0.28 eV higher). Here k is in the reciprocal axes of the conventional cell. Valleys with a barrier of under 15 meV between them count as one. Where the coupling parts the spins, a valley that is named for a point may lie beside it.", "The undoped crystal's own electrons and holes change the coefficient by 10 μV/K or more up to 10¹⁸ per cm³ at 600 K and up to 10¹⁹ at 900 K, and the second set's often at heavier doping and lower temperature too. Those values hang on the gap, and on giving electrons and holes the same relaxation time.", "A null Seebeck coefficient at one doping is where the Fermi level would lie over 0.5 eV beyond the gap, which wasn't calculated.", "The highest power factor is sought among the dopings of 10¹⁷ to 10²¹ per cm³ that give the coefficient the carriers' own sign, and leave the Fermi level within 0.5 eV of the gap. At 300 and 600 K its coefficient is under 100 μV/K in size, so the carriers' own conduction of heat would leave a poor thermoelectric.", "The remaining notes are on the crystal's structure and ground state.", "The crystal's relaxation moved far from the starting structure."]}, "run_times": {"this_property": ["r²SCAN single point, 2 runs (8 atoms): 7 s (36 k-points) and 22 s (180 k-points) on 4 vCPUs (Intel Xeon).", "r²SCAN single point with band energies (8 atoms, 100 k-points, bands at 146 k-points): 20 s on 16 vCPUs (Intel Xeon).", "r²SCAN single point with band energies, 2 runs (8 atoms, 100 k-points, bands at 5 k-points): 19 s each on 4 vCPUs (Intel Xeon).", "r²SCAN+SOC single point with band energies, 9 runs (8 atoms, 75 k-points): from 30 s (bands at 4 k-points) to 3.5 min (bands at 81 k-points) on 16 vCPUs, summing to 13 min.", "Gaussian-process model of a hybrid's correction to the bands, 3 runs: 2 to 3 s each on 4 vCPUs (Intel Xeon), summing to 7 s.", "HSE06+SOC single point with band energies, 2 runs (8 atoms, 16 k-points, light settings): 5.2 min (bands at 12 k-points) and 7.9 min (bands at 18 k-points) on 16 vCPUs (AMD EPYC).", "BoltzTraP2, band interpolation and Boltzmann transport (8 atoms, 10 bands, 323 irreducible k-points): 20 s on 4 vCPUs (Intel Xeon).", "BoltzTraP2, band interpolation and search for valleys (8 atoms, 10 bands, 323 irreducible k-points): 16 s on 4 vCPUs (Intel Xeon).", "Together these used 7.2 vCPU-hours."]}}